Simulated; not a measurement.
{"formula": "Ca2AgAu3Al4", "space_group": "P-4m2", "property": "optical response and colour of a metal", "method": {"name": "r²SCAN", "program": "dft", "known_error": "In our tests on 21 metals, its reflectance near 633 nm missed the measured one by 4 percentage points in the median, but by 19 to 28 in copper, TiN and AuAl₂, and in an earlier test by 38 in VN."}, "notes": ["The spectrum is that of independent particles, without local fields or spin–orbit coupling. The free electrons' damping isn't calculated, but taken as 0.1 eV. The transitions between bands are smeared by 0.1 eV, and their lifetimes, which would smooth peaks and dips, are left out.", "A reflectance is a flat surface's at normal incidence, and the colour is that of its mirror reflection in daylight. They and ε are means over polarisations. The film is free-standing and has that mean ε, and the sunlight is AM1.5G. The sphere is far smaller than the wavelength, and a value for a range is a mean over photon energy.", "r²SCAN puts the filled d bands of Au too high, so any transitions from them begin too low, in a true metal by some tenths of an eV.", "The lowest plasmon is taken as the first energy at which ε₁ rises through zero with an ε₂ under 2, or under 5 if that zero is sharp. The strongest peak of energy loss can lie far higher. Over 8 eV ε₁ often grazes zero, so the plasmon can be many eV wide, and another zero could have counted. Its energy hasn't been tested against measurement."], "structure": {"cell": {"a": 4.352, "c": 10.641}, "sites": [["Ca", "2g", 0, 0.5, 0.2515], ["Ag", "1a", 0, 0, 0], ["Au", "1b", 0.5, 0.5, 0], ["Au", "2g", 0, 0.5, 0.6328], ["Al", "1c", 0.5, 0.5, 0.5], ["Al", "1d", 0, 0, 0.5], ["Al", "2g", 0, 0.5, 0.8685]], "relaxed_in": "r²SCAN", "starting_structure": "a calculated one from the Alexandria database"}, "values": {"unscreened_plasma_energy_of_free_electrons_eV": 5.18, "least_unscreened_plasma_energy_over_polarisations_eV": 3.15, "polarisation_of_plasmon_and_onset": "across c", "lowest_plasmon_eV": 8.6, "interband_onset_eV": null, "reflectance_percent": {"450 nm": 64, "550 nm": 62, "633 nm": 69, "650 nm": 70}, "permittivity_at_633_nm": {"ε1": -12, "ε2": 12}, "interband_ε2": {"0.5 eV": 105, "0.75 eV": 70, "1 eV": 36, "1.25 eV": 21, "1.5 eV": 17, "2 eV": 11, "3 eV": 5.8, "5 eV": 5.7}, "plasmonic_quality_−ε1/ε2_at_633_nm": 1.0, "colour_CIELAB": {"L*": 84, "a*": 3, "b*": 1, "C*": 3}, "sunlight_absorbed_by_an_opaque_piece_percent": 28, "daylight_through_a_10_nm_film_percent": 34, "width_of_hyperbolic_range_eV": 0.0, "absorption_of_a_small_sphere_in_water_um2_per_um3": {"400 to 700 nm": 26, "700 to 1350 nm": 4.1}, "mean_interband_ε2_from_800_to_2500_nm": 45}, "ground_state": {"method": "r²SCAN", "program": "dft", "energy_above_hull_meV_per_atom": 16, "magnetic_order": "none"}, "notes_on_the_results": {"notes": ["The free electrons' plasma energy is 5.18 eV (5.9 across c and 3.2 along c). The plasmon is given for light polarised across c, where the crystal conducts best. With the transitions between bands, the lowest plasmon lies at 8.60 eV, where that polarisation's ε₁ rises through zero and ε₂, with the free electrons' part, is 1.7.", "For light polarised across c, the ε₂ of the transitions between bands is already over 1 at 0.3 eV, the lowest energy that is looked at, so no onset is given. A clear window, in which it stays under 1 just above the plasmon, is looked for only where the plasmon lies under 5 eV.", "At 633 nm, by axis, ε is −8.7 + 12i across c and −19 + 13i along c. Depending on the polarisation, it reflects 64% across c and 79% along c, a contrast of 15 points.", "The absorption of a small sphere of it in water has no strong, clear peak between 0.5 and 5 eV, but rises to 82 μm² per μm³ by 5 eV. The sphere's plasmon needs ε₁ near −3.5 and a small ε₂.", "From 0.3 eV, the lowest energy that is looked at, to 0.45 eV, ε₁ is negative for one polarisation and positive for another, and that is the widest of several such stretches. But to count as hyperbolic it has to be larger in size than ε₂ in both, and no such range is 0.05 eV wide. Within that stretch it comes nearest at 0.30 eV, where ε is −311 + 228i across c and 27 + 243i along c."]}, "run_times": {"this_property": ["r²SCAN single point with independent-particle optics (10 atoms, 294 k-points, 147-point k-mesh for the optics, 127 bands, k·p interpolation between the k-points): 84 s on 4 vCPUs (AMD EPYC)."]}}